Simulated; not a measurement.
{"formula": "SmMg2H7", "space_group": "P4_12_12", "property": "Raman spectrum", "method": {"name": "harmonic modes at Γ, from force constants, Born charges and Raman tensors by perturbation theory in r²SCAN, with Placzek's formula for a powder's areas at 532 nm and 300 K, off resonance", "program": "Our DFT code, with our own scripts for the modes, their symmetries and their areas", "known_error": "In our tests on 40 insulators, half of 110 measured Raman lines were met within 1.4%, and nine in ten within 7%; the line of largest area was the one that is measured strongest in 8 of 10 crystals (whose spectra we took from memory), and no efficiency was set against a measured one."}, "notes": ["Strongest means of largest area. Widths aren't calculated, and a narrow line may stand taller.", "Only a few kinds of bond are examined in naming a mode's motion, so it may also stretch others.", "Polar modes are given at their transverse frequencies, with only the Raman area that is scattered within about 15 cm⁻¹ of those. Their longitudinal and oblique waves scatter at other frequencies, and are left out of the lines, the total and the shares.", "Our tests of these vibrations against measurement had no crystal with a partly filled 4f shell in the core.", "Stability away from Γ wasn't calculated.", "The remaining notes are on the crystal's structure and ground state.", "Sm is calculated as trivalent, with its 4f electrons held in the core, so their moment and levels are left out. Its PAW file is pslibrary's, regenerated with an added f projector that was set by agreement with VASP.", "Sm's empty 4f level may really lie below the conduction band, and narrow the gap.", "The gap in r²SCAN is usually too narrow, unless a real 4f level lies inside it."], "values": {"lines_allowed_by_symmetry": 73, "strongest_line_cm-1": 622, "strongest_line_percent_of_area": 15, "strongest_line_efficiency_1e-9_per_cm_per_sr": 360, "total_efficiency_1e-9_per_cm_per_sr": 2400, "lines": [{"frequency_cm-1": 43, "symmetry": "B1", "area_percent_of_strongest": null, "kinetic_energy_and_motion": "Sm 93%"}, {"frequency_cm-1": 88, "symmetry": "A1", "area_percent_of_strongest": 28, "kinetic_energy_and_motion": "Sm 95%"}, {"frequency_cm-1": 100, "symmetry": "E", "area_percent_of_strongest": 11, "kinetic_energy_and_motion": "Sm 95%"}, {"frequency_cm-1": 106, "symmetry": "B2", "area_percent_of_strongest": "<1", "kinetic_energy_and_motion": "Sm 85%"}, {"frequency_cm-1": 111, "symmetry": "B1", "area_percent_of_strongest": 7, "kinetic_energy_and_motion": "Mg 70%, Sm 18%"}, {"frequency_cm-1": 116, "symmetry": "B1", "area_percent_of_strongest": 2, "kinetic_energy_and_motion": "Sm 81%, Mg 17%"}, {"frequency_cm-1": 120, "symmetry": "E", "area_percent_of_strongest": "<1", "kinetic_energy_and_motion": "Sm 94%"}, {"frequency_cm-1": 167, "symmetry": "E", "area_percent_of_strongest": 4, "kinetic_energy_and_motion": "Mg 91%"}, {"frequency_cm-1": 173, "symmetry": "E", "area_percent_of_strongest": "<1", "kinetic_energy_and_motion": "Mg 78%, Sm 20%"}, {"frequency_cm-1": 180, "symmetry": "A1", "area_percent_of_strongest": 1, "kinetic_energy_and_motion": "Mg 98%"}, {"frequency_cm-1": 184, "symmetry": "B1", "area_percent_of_strongest": 5, "kinetic_energy_and_motion": "Mg 93%"}, {"frequency_cm-1": 187, "symmetry": "A1", "area_percent_of_strongest": 12, "kinetic_energy_and_motion": "Mg 94%"}, {"frequency_cm-1": 229, "symmetry": "E", "area_percent_of_strongest": 1, "kinetic_energy_and_motion": "Mg 96%"}, {"frequency_cm-1": 239, "symmetry": "B2", "area_percent_of_strongest": "<1", "kinetic_energy_and_motion": "Mg 84%"}, {"frequency_cm-1": 246, "symmetry": "B1", "area_percent_of_strongest": "<1", "kinetic_energy_and_motion": "Mg 97%"}, {"frequency_cm-1": 248, "symmetry": "E", "area_percent_of_strongest": "<1", "kinetic_energy_and_motion": "Mg 92%"}, {"frequency_cm-1": 268, "symmetry": "B2", "area_percent_of_strongest": "<1", "kinetic_energy_and_motion": "Mg 97%"}, {"frequency_cm-1": 276, "symmetry": "E", "area_percent_of_strongest": 1, "kinetic_energy_and_motion": "Mg 94%"}, {"frequency_cm-1": 285, "symmetry": "A1", "area_percent_of_strongest": 10, "kinetic_energy_and_motion": "Mg 97%"}, {"frequency_cm-1": 318, "symmetry": "E", "area_percent_of_strongest": "<1", "kinetic_energy_and_motion": "Mg 98%"}, {"frequency_cm-1": 371, "symmetry": "B2", "area_percent_of_strongest": 2, "kinetic_energy_and_motion": "Mg 99%"}, {"frequency_cm-1": 410, "symmetry": "B1", "area_percent_of_strongest": 21, "kinetic_energy_and_motion": "H 85%"}, {"frequency_cm-1": 523, "symmetry": "E", "area_percent_of_strongest": 1, "kinetic_energy_and_motion": "H 97%"}, {"frequency_cm-1": 545, "symmetry": "A1", "area_percent_of_strongest": 26, "kinetic_energy_and_motion": "H 100%; stretches Mg–H"}, {"frequency_cm-1": 564, "symmetry": "E", "area_percent_of_strongest": 4, "kinetic_energy_and_motion": "H 96%"}, {"frequency_cm-1": 615, "symmetry": "B1", "area_percent_of_strongest": 22, "kinetic_energy_and_motion": "H 98%"}, {"frequency_cm-1": 622, "symmetry": "A1", "area_percent_of_strongest": 100, "kinetic_energy_and_motion": "H 97%"}, {"frequency_cm-1": 688, "symmetry": "B2", "area_percent_of_strongest": 14, "kinetic_energy_and_motion": "H 98%"}, {"frequency_cm-1": 714, "symmetry": "E", "area_percent_of_strongest": "<1", "kinetic_energy_and_motion": "H 99%"}, {"frequency_cm-1": 737, "symmetry": "E", "area_percent_of_strongest": "<1", "kinetic_energy_and_motion": "H 98%; stretches Mg–H"}, {"frequency_cm-1": 756, "symmetry": "A1", "area_percent_of_strongest": 9, "kinetic_energy_and_motion": "H 99%"}, {"frequency_cm-1": 766, "symmetry": "B1", "area_percent_of_strongest": 13, "kinetic_energy_and_motion": "H 99%; stretches Mg–H"}, {"frequency_cm-1": 772, "symmetry": "E", "area_percent_of_strongest": 2, "kinetic_energy_and_motion": "H 99%"}, {"frequency_cm-1": 792, "symmetry": "B2", "area_percent_of_strongest": 4, "kinetic_energy_and_motion": "H 99%"}, {"frequency_cm-1": 797, "symmetry": "E", "area_percent_of_strongest": 2, "kinetic_energy_and_motion": "H 99%; stretches Mg–H"}, {"frequency_cm-1": 839, "symmetry": "B2", "area_percent_of_strongest": "<1", "kinetic_energy_and_motion": "H 99%; stretches Mg–H"}, {"frequency_cm-1": 844, "symmetry": "A1", "area_percent_of_strongest": 13, "kinetic_energy_and_motion": "H 100%; stretches Mg–H"}, {"frequency_cm-1": 847, "symmetry": "B1", "area_percent_of_strongest": 12, "kinetic_energy_and_motion": "H 100%; stretches Mg–H"}, {"frequency_cm-1": 848, "symmetry": "E", "area_percent_of_strongest": 2, "kinetic_energy_and_motion": "H 99%; stretches Mg–H"}, {"frequency_cm-1": 895, "symmetry": "E", "area_percent_of_strongest": "<1", "kinetic_energy_and_motion": "H 99%"}, {"frequency_cm-1": 965, "symmetry": "E", "area_percent_of_strongest": 48, "kinetic_energy_and_motion": "H 100%; stretches Mg–H"}, {"frequency_cm-1": 967, "symmetry": "B1", "area_percent_of_strongest": "<1", "kinetic_energy_and_motion": "H 100%"}, {"frequency_cm-1": 978, "symmetry": "A1", "area_percent_of_strongest": 44, "kinetic_energy_and_motion": "H 99%"}, {"frequency_cm-1": 994, "symmetry": "B2", "area_percent_of_strongest": "<1", "kinetic_energy_and_motion": "H 99%; stretches Mg–H"}, {"frequency_cm-1": 1005, "symmetry": "E", "area_percent_of_strongest": "<1", "kinetic_energy_and_motion": "H 100%"}, {"frequency_cm-1": 1026, "symmetry": "B2", "area_percent_of_strongest": 2, "kinetic_energy_and_motion": "H 99%"}, {"frequency_cm-1": 1040, "symmetry": "B1", "area_percent_of_strongest": 1, "kinetic_energy_and_motion": "H 100%"}, {"frequency_cm-1": 1053, "symmetry": "E", "area_percent_of_strongest": 3, "kinetic_energy_and_motion": "H 99%; stretches Mg–H"}, {"frequency_cm-1": 1064, "symmetry": "E", "area_percent_of_strongest": 6, "kinetic_energy_and_motion": "H 100%; stretches Mg–H"}, {"frequency_cm-1": 1068, "symmetry": "A1", "area_percent_of_strongest": 22, "kinetic_energy_and_motion": "H 99%; stretches Mg–H"}, {"frequency_cm-1": 1075, "symmetry": "B2", "area_percent_of_strongest": "<1", "kinetic_energy_and_motion": "H 99%; stretches Mg–H"}, {"frequency_cm-1": 1078, "symmetry": "E", "area_percent_of_strongest": 17, "kinetic_energy_and_motion": "H 100%; stretches Mg–H"}, {"frequency_cm-1": 1084, "symmetry": "B1", "area_percent_of_strongest": "<1", "kinetic_energy_and_motion": "H 100%; stretches Mg–H"}, {"frequency_cm-1": 1106, "symmetry": "A1", "area_percent_of_strongest": 14, "kinetic_energy_and_motion": "H 100%; stretches Mg–H"}, {"frequency_cm-1": 1135, "symmetry": "E", "area_percent_of_strongest": 4, "kinetic_energy_and_motion": "H 100%; stretches Mg–H"}, {"frequency_cm-1": 1137, "symmetry": "B1", "area_percent_of_strongest": 2, "kinetic_energy_and_motion": "H 99%; stretches Mg–H"}, {"frequency_cm-1": 1140, "symmetry": "E", "area_percent_of_strongest": 3, "kinetic_energy_and_motion": "H 99%; stretches Mg–H"}, {"frequency_cm-1": 1185, "symmetry": "B2", "area_percent_of_strongest": "<1", "kinetic_energy_and_motion": "H 100%"}, {"frequency_cm-1": 1191, "symmetry": "E", "area_percent_of_strongest": 13, "kinetic_energy_and_motion": "H 99%; stretches Mg–H"}, {"frequency_cm-1": 1193, "symmetry": "A1", "area_percent_of_strongest": 3, "kinetic_energy_and_motion": "H 99%; stretches Mg–H"}, {"frequency_cm-1": 1222, "symmetry": "B1", "area_percent_of_strongest": 25, "kinetic_energy_and_motion": "H 99%; stretches Mg–H"}, {"frequency_cm-1": 1223, "symmetry": "E", "area_percent_of_strongest": 8, "kinetic_energy_and_motion": "H 100%; stretches Mg–H"}, {"frequency_cm-1": 1245, "symmetry": "A1", "area_percent_of_strongest": 39, "kinetic_energy_and_motion": "H 100%; stretches Mg–H"}, {"frequency_cm-1": 1251, "symmetry": "B2", "area_percent_of_strongest": "<1", "kinetic_energy_and_motion": "H 100%; stretches Mg–H"}, {"frequency_cm-1": 1272, "symmetry": "B1", "area_percent_of_strongest": "<1", "kinetic_energy_and_motion": "H 100%; stretches Mg–H"}, {"frequency_cm-1": 1272, "symmetry": "E", "area_percent_of_strongest": 3, "kinetic_energy_and_motion": "H 100%; stretches Mg–H"}, {"frequency_cm-1": 1278, "symmetry": "B2", "area_percent_of_strongest": 13, "kinetic_energy_and_motion": "H 100%; stretches Mg–H"}, {"frequency_cm-1": 1288, "symmetry": "B2", "area_percent_of_strongest": 2, "kinetic_energy_and_motion": "H 100%"}, {"frequency_cm-1": 1289, "symmetry": "E", "area_percent_of_strongest": 12, "kinetic_energy_and_motion": "H 99%; stretches Mg–H"}, {"frequency_cm-1": 1306, "symmetry": "E", "area_percent_of_strongest": 1, "kinetic_energy_and_motion": "H 100%; stretches Mg–H"}, {"frequency_cm-1": 1341, "symmetry": "A1", "area_percent_of_strongest": 45, "kinetic_energy_and_motion": "H 100%; stretches Mg–H"}, {"frequency_cm-1": 1353, "symmetry": "B1", "area_percent_of_strongest": 4, "kinetic_energy_and_motion": "H 100%; stretches Mg–H"}, {"frequency_cm-1": 1369, "symmetry": "E", "area_percent_of_strongest": "<1", "kinetic_energy_and_motion": "H 100%; stretches Mg–H"}], "optical_modes_by_where_symmetry_allows_them": {"Raman": "14A1 + 16B1 + 14B2", "infrared": "15A2", "Raman and infrared": "29E"}, "mean_electronic_permittivity": 5.77}, "structure": {"cell": {"a": 6.198, "c": 9.351}, "sites": [["Sm", "4a", 0.2275, 0.2275, 0], ["Mg", "8b", 0.0302, 0.738, 0.9006], ["H", "4a", 0.7462, 0.7462, 0], ["H", "8b", 0.0261, 0.9615, 0.3777], ["H", "8b", 0.065, 0.4233, 0.824], ["H", "8b", 0.1586, 0.6909, 0.5041]], "relaxed_in": "r²SCAN", "starting_structure": "a calculated one from the Materials Project"}, "ground_state": {"method": "r²SCAN", "program": "our DFT code", "energy_above_hull_meV_per_atom": 33, "magnetic_order_without_4f_moments": "none"}, "notes_on_the_results": {"notes": ["Its lines under 50 cm⁻¹ aren't counted among the strongest, in the shares or in the efficiencies. They lie close to the laser's own line, and their areas go nearly as the inverse square of an unsure frequency. As calculated, and in percent of the strongest line above 50 cm⁻¹, the area is 138 at 43 cm⁻¹.", "In the vibration at 622 cm⁻¹, with the largest move of an atom taken as 0.1 Å, the first-order changes of length include −0.03 to +0.04 Å for Mg–H (1.91 to 2.09 Å long, and changing most at 1.96) and −0.04 to +0.07 Å for Sm–H (2.27 to 2.49 Å long, and changing most at 2.45).", "For the three strongest lines above 50 cm⁻¹, the sites with at least 15% of the kinetic energy are: H2 (50%) and H4 (29%) in the A1 line at 622 cm⁻¹; H4 (66%) and H3 (24%) in the E line at 965 cm⁻¹; H2 (56%), H4 (26%) and H3 (17%) in the A1 line at 1341 cm⁻¹. An element's sites are numbered in the structure's order."]}, "run_times": {"this_property": ["Our DFT code, r²SCAN DFPT Γ-point phonons, permittivity and Born charges with their ground state (40 atoms, 36 k-points, 144-point k-mesh for the field's response in a reduced basis): 6.1 min on 16 vCPUs (AMD EPYC).", "Our DFT code, r²SCAN DFPT Raman tensors and χ⁽²⁾ with their ground state (40 atoms, 18 k-points, 144-point k-mesh for the field's response in a reduced basis): 12 min on 16 vCPUs (Intel Xeon).", "Together these used 4.7 vCPU-hours."]}}